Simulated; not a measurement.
{"formula": "Sr3CuNb2O9", "space_group": "C2/m", "property": "magnetic ordering temperature, exchange couplings and magnons", "method": {"name": "r²SCAN+U (U = 3 eV on Cu) fit to collinear orders' energies, with a classical Monte Carlo", "program": "The DFT code and UppASD 6.0.2", "known_error": "Our tests had too few crystals with such spins to give its error."}, "notes": ["These values belong to the calculated collinear order, which may well not be the real one, and another order would have others.", "The couplings are from the energies of collinear orders, with the relaxed crystal held. 10 runs were made, in cells of up to 30 atoms. The k-meshes have 24 to 36 points.", "They are fitted to E = −Σ J e·e over pairs of unit vectors, so a positive J favours parallel spins. There are 5 couplings, out to 8.9 Å, which take in those of longer bonds. They have as many terms as there are energies, so nothing tests the fit.", "Without a U, this fit gave KCuF₃ five times its measured temperature, so with spins on Cu its temperatures may be far too high.", "The model leaves out anisotropy, which can hold a collinear order against a small gain.", "The Curie–Weiss temperature is much rougher than an ordering temperature, and can have the wrong sign where couplings compete.", "A coupling's neighbours are the number of such pairs that an atom of its first site has, on average.", "With the same couplings, quantum spins S would have mean-field and Curie–Weiss temperatures (S + 1)/S times as large as these classical ones.", "With a U the couplings and magnons may still be too strong. Classical spins order too low, which can hide that in the temperature.", "The remaining notes are on the crystal's structure and ground state.", "In our tests on ten oxides and oxychlorides of divalent Cu, the gap in r²SCAN with a U missed measured ones by 0.4 eV on average, and was from 1.0 too narrow to 0.4 too wide.", "r²SCAN+U can choose the wrong magnetic order, or give one to a crystal that really has none."], "caution": "Some of these results are doubtful; see the notes after them.", "structure": {"cell": {"a": 10.012, "b": 5.56, "c": 6.984, "beta": 93.34}, "sites": [["Sr", "2a", 0, 0, 0], ["Sr", "4i", 0.332, 0, 0.6707], ["Cu", "2c", 0, 0, 0.5], ["Nb", "4i", 0.3419, 0, 0.1803], ["O", "2b", 0, 0.5, 0], ["O", "4e", 0.25, 0.25, 0], ["O", "4i", 0.1974, 0, 0.3429], ["O", "8j", 0.0645, 0.247, 0.6826]], "relaxed_in": "r²SCAN+U (U = 3 eV on Cu)", "starting_structure": "a calculated one from the Materials Project"}, "values": {"neel_temperature_K": null, "mean_field_temperature_K": null, "curie_weiss_temperature_K": -8.9, "model_keeps_the_order": false, "magnon_bandwidth_meV": null, "mean_spins_with_what_they_induce_μB": {"Cu": 1.0}, "chief_couplings": [{"pair": "Cu–Cu", "distance_Å": 5.56, "neighbours": 2, "spins": "opposed", "J_meV": -0.75}, {"pair": "Cu–Cu", "distance_Å": 5.73, "neighbours": 4, "spins": "half opposed", "J_meV": 0.07}, {"pair": "Cu–Cu", "distance_Å": 6.98, "neighbours": 2, "spins": "parallel", "J_meV": 0.0}, {"pair": "Cu–Cu", "distance_Å": 8.8, "neighbours": 4, "spins": "half opposed", "J_meV": -0.27}, {"pair": "Cu–Cu", "distance_Å": 8.93, "neighbours": 4, "spins": "opposed", "J_meV": 0.0}]}, "ground_state": {"method": "r²SCAN+U", "program": "dft", "energy_above_hull_meV_per_atom": 8, "magnetic_order": "antiferromagnetic"}, "notes_on_the_results": {"notes": ["All of one atom's couplings add up to: Cu +1.50 meV. In such a sum each counts as positive where it favours this order. In the model, parallel spins lie 1.9 meV per spin above this order, with the structure held.", "Cooled in UppASD, the model ends in a spiral or canted state, 0.08 meV per spin below this order. That gain is 9.8% of the cooled state's energy. In that state the Cu–Cu pairs at 8.80 Å that are parallel in this order have a mean cosine of −0.31, and the Cu–Cu pairs at 8.80 Å that are opposed in this order have a mean cosine of −0.11.", "In a classical Monte Carlo (UppASD) the cooled state orders at 2.0 K, against 6.4 K in mean field. Since that state isn't the collinear order that was calculated, neither of its temperatures is given as a value."]}, "run_times": {"this_property": ["r²SCAN+U single point, 10 runs (30 atoms, spin-polarised): from 13 s (24 k-points) to 17 s (30 k-points) on 16 vCPUs (AMD EPYC), summing to 2.5 min.", "UppASD, classical Heisenberg Monte Carlo temperature scan with the model's ground state (2 spins and 16 couplings per cell, supercells of some thousands of spins): 33 s on 16 vCPUs (AMD EPYC).", "Together these used 48 vCPU-minutes."]}}